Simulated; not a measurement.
{"formula": "Mn2CoSn", "space_group": "Imm2", "property": "thermal expansion", "method": {"name": "the quasi-harmonic approximation to first order (Grüneisen's relation), by finite displacements in r²SCAN", "program": "The DFT code for the forces and stresses, with our own scripts for the phonons and their sums", "known_error": "In our test of r²SCAN on 24 metals, mostly elements, which left out unsettled results, the mean coefficient near 300 K was typically 10% from the measured one, and nine in ten were within 27%."}, "notes": ["Wavevectors q are in the reciprocal axes of the conventional cell.", "The values leave out spin–orbit coupling.", "The remaining notes are on the crystal's structure and ground state.", "r²SCAN puts the magnetic metals Cr, Fe and Co too low in energy beside many of their compounds, so one that has been made can seem unstable, most of all where that element is among its competing phases. r²SCAN puts grey tin, the reference for Sn, about 0.1 eV per atom too far below white tin, the metal (against the real difference in Mehl et al., arXiv:2010.07168). So a metal's formation energy can be about 0.1 eV too high for each Sn atom, as our fit to measured intermetallics also finds, with a wide scatter. That changes its energy above the hull only where elemental Sn is a competing phase.", "r²SCAN can give a metal moments that are too large, or that the real one lacks, and can choose the wrong order.", "r²SCAN's large moments on Mn made several metals' volumes over 5% too large in our tests."], "caution": "The crystal's structure or ground state is in some doubt; see the notes after the results.", "values": {"mean_linear_expansion_at_300_K_1e-6_per_K": null}, "structure": {"cell": {"a": 3.53, "b": 4.175, "c": 8.188}, "sites": [["Mn", "2a", 0, 0, 0], ["Mn", "2b", 0, 0.5, 0.2531], ["Co", "2a", 0, 0, 0.515], ["Sn", "2b", 0, 0.5, 0.7606]], "relaxed_in": "r²SCAN", "starting_structure": "a calculated one from the Materials Project"}, "ground_state": {"method": "r²SCAN", "program": "dft", "energy_above_hull_meV_per_atom": 142, "magnetic_order": "antiferromagnetic"}, "notes_on_the_results": {"notes": ["The expansion isn't settled, since its modes vary too much over the zone: a set of wavevectors and a finer one give mean linear coefficients of 15.0 and 14.9 × 10⁻⁶/K, and differ by up to 14.6 along an axis. The numbers that follow may be far off, and aren't counted as results. The phonons are frozen waves at 8 special wavevectors, in supercells of up to 24 atoms, with the crystal pulled and pushed by up to 0.8%. As a check, a set that samples the zone more coarsely (4 special wavevectors, in supercells of up to 16 atoms) gives a mean coefficient of 15.0 × 10⁻⁶/K and a mean Grüneisen parameter of 1.68, both at 300 K. Along an axis the two sets' coefficients differ by up to 14.6 × 10⁻⁶/K. Both sets were chosen from the lattice alone, since none of the learned potentials could guide the choice.", "At 300 K the mean linear coefficient is 14.9 × 10⁻⁶/K: 32.0 along a, 8.7 along b and 4.0 along c. The mean coefficient is 10.1 at 100 K, 13.9 at 200 K, 15.3 at 400 K and 15.4 at 500 K. By 700 K its length along an axis has changed by over 1.7%, beyond which this first-order theory isn't trusted. At face value, and if the crystal stays solid, it gives 15.6 at 700 K, 15.7 at 1000 K, 15.8 at 1300 K and an average of 15.5 from 300 to 1000 K, which isn't counted as a result. The modes and the stiffness are kept as at 0 K, so above 300 K a real crystal's coefficient usually rises further than these do.", "At 300 K the coefficient is the mean Grüneisen parameter, 1.67, times the heat capacity, 2.63 J/(K cm³), over three times the bulk modulus, 98.1 GPa by Reuss's bound, all at the volume that zero-point motion gives at 0 K. The first two multiply to the thermal pressure coefficient, by which the pressure rises at fixed volume: 4.39 MPa/K. The full quasi-harmonic approximation, which lets the crystal soften as it swells, gives 16.6 × 10⁻⁶/K, which is no surer. Here the full approximation takes each frequency as a straight line in the strain. In our test on seven cubic crystals, a fifth to a third of its rise over the first-order value came from that simplification.", "The lowest third of the modes, at 99 cm⁻¹ on average and with 45% of their kinetic energy on Sn, have a Grüneisen parameter of 1.52, and add 4.6 × 10⁻⁶/K to the mean coefficient. For the middle third (160 cm⁻¹, 45% on Mn) those are 1.78 and 5.3, and for the highest (218 cm⁻¹, 71% on Mn) 1.78 and 5.0. In the coarser set of wavevectors the parameters differ from these by up to 0.02, and the frequencies by up to 1%. No mode at these wavevectors has a negative Grüneisen parameter.", "If the cell were held, the thermal pressure would grow by 4.56 along a, 4.66 along b and 3.94 along c, in MPa/K. The compliances that turn that into strain, at the volume of 0 K, are S₁₁ = 51.5, S₂₂ = 14.9, S₃₃ = 19.9, S₁₂ = −21.5, S₁₃ = −26.0 and S₂₃ = 9.46 per TPa.", "Zero-point motion changes the static crystal's volume by +0.54%, and warming to 300 K by a further +0.95%, which makes 15.31 Å³ per atom. That takes the bulk modulus from the static crystal's 101.3 GPa to 92.5. The heat capacity at 300 K is 24.0 J/(K·mol of atoms) at constant volume, and 24.5 at constant pressure. Of each, 0.4 is the electrons'.", "The calculated modes' frequencies follow, in cm⁻¹ at the volume of 0 K, with each one's Grüneisen parameter under an even pressure in brackets. At q = (0, 0, 1/3), which stands for 7.4% of the zone: 32 (1.24), 41 (1.92), 59 (2.08), 134 (1.40), 134 (1.48), 147 (1.80), 173 (1.83), 179 (1.95), 196 (1.84), 224 (1.69), 236 (1.79), 252 (1.65). At the zone-boundary point q = (0, 0, 1), which stands for 3.7% of the zone: 80 (1.21), 104 (1.60), 105 (1.46), 112 (1.05), 125 (1.80), 149 (1.92), 157 (1.76), 176 (1.96), 176 (1.92), 213 (1.65), 230 (1.75), 254 (1.66). At q = (0, 1/3, 0), which stands for 7.4% of the zone: 58 (1.03), 85 (1.54), 113 (1.90), 133 (1.57), 150 (1.61), 154 (2.07), 176 (1.76), 184 (1.84), 188 (1.82), 206 (1.68), 223 (1.79), 240 (1.69). At q = (0, 1/3, 2/3), which stands for 14.8% of the zone: 93 (1.50), 111 (1.79), 111 (1.41), 131 (1.58), 138 (1.87), 143 (1.67), 168 (1.78), 181 (1.86), 192 (1.89), 213 (1.75), 221 (1.74), 231 (1.66). At q = (1/3, 0, 0), which stands for 7.4% of the zone: 82 (1.38), 98 (1.69), 105 (1.54), 112 (2.14), 147 (1.61), 155 (1.86), 175 (1.81), 178 (1.65), 194 (2.00), 212 (1.81), 221 (1.69), 237 (1.70). At q = (1/3, 0, 2/3), which stands for 14.8% of the zone: 58 (1.52), 111 (1.72), 119 (1.47), 129 (1.61), 142 (1.79), 162 (1.95), 172 (1.88), 174 (1.84), 184 (1.93), 217 (1.77), 225 (1.69), 226 (1.72). At q = (1/3, 1/3, 1/3), which stands for 29.6% of the zone: 63 (1.59), 88 (1.21), 107 (1.39), 132 (1.48), 136 (1.53), 151 (1.70), 167 (2.02), 180 (1.78), 197 (2.00), 202 (1.75), 229 (1.78), 257 (1.70). At q = (1/3, 1/3, 1), which stands for 14.8% of the zone: 71 (1.63), 91 (1.33), 119 (1.41), 124 (1.44), 141 (1.64), 146 (1.48), 170 (1.74), 176 (2.17), 195 (1.79), 200 (1.96), 243 (1.74), 246 (1.68).", "In DFT the crystal has no imaginary mode at the wavevectors that were calculated for these numbers, at the volume that it has at rest. The electrons are smeared by 0.25 eV, which can hide an instability that comes from states near the Fermi level. But in the learned potential PET-OMat, which relaxes the structure in place of DFT, the crystal doesn't keep its structure. None of the distortions that DFT tried, which a separate search in learned potentials chose and which were frozen in with nothing relaxed, lowers its energy by as much as 0.3 meV per atom. If it has a very soft mode after all, so few wavevectors miss what that adds. In a metal the axes are much less sure than their mean. Left out are defects, melting and other changes of phase, and any anharmonicity beyond the modes' shift with strain. The spins are held in their order of 0 K at every temperature, so the change of volume as that order is lost, as in Invar, is left out too, as is their heat capacity. In our test the first-order coefficient in plain r²SCAN was 15% too low for Ti, and 11% for Cu. Heat's excitation of an ion's low-lying d or f levels isn't calculated, so where such levels are unequally filled the axes can be far off.", "A separate calculation of its harmonic spectrum, by frozen waves, found no imaginary mode at its own wavevectors.", "The remaining notes are on the crystal's structure and ground state.", "The crystal's relaxation began in space group F-43m with 4 atoms in the primitive cell, and didn't keep that symmetry.", "Against the structure on which the magnetic orders were first compared, the lowest one's relaxation strains the crystal by up to 26.4% and shifts atoms by up to 0.05 Å."]}, "run_times": {"this_property": ["The learned potential PET-OMat, relaxation (4 atoms): 14 s on 4 vCPUs (AMD EPYC).", "The learned potential PET-OMat, search for soft phonons and shears in small supercells, with nothing relaxed (8-atom unit cell, 25 irreducible q-points): 35 s on 4 vCPUs (AMD EPYC).", "The learned potential PET-MAD, search for soft phonons and shears in small supercells, with nothing relaxed (8-atom unit cell, 25 irreducible q-points): 51 s on 4 vCPUs (AMD EPYC).", "r²SCAN single point, 424 runs (spin-polarised): from 20 s (8 atoms, 210 k-points) to 3.6 min (24 atoms, 90 k-points) on 16 vCPUs (Intel Xeon), summing to 12 h.", "Together these used 191 vCPU-hours."]}}